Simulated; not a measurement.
{"formula": "ScVCo2Sb2", "space_group": "Pmn2_1", "property": "large polarons", "method": {"name": "r²SCAN, by Fröhlich's model and Feynman's solution of it, from the band masses, the Born charges and the vibrations at Γ", "program": "dft", "known_error": "In our tests on six simple semiconductors and halides, the electrons' coupling lay within 20% of the value that follows from measurements in five (listed by Devreese, arXiv:cond-mat/0004497) and was half of it in CuCl (whose measured phonon we took from memory), and holes, edges of d or f bands and compounds of Pb, Bi or Po weren't tested."}, "notes": ["Spin–orbit coupling is left out. Where an edge is made of the levels of Sb, other than s levels, it can change that carrier's mass severalfold, and the other values change with the mass.", "Masses are in electron masses, at the polar phonons' energy from each band edge, and α is the Fröhlich coupling. The model leaves out short-range forces, which can trap a carrier whatever its α.", "Here k is in the reciprocal vectors of the cell that is given."], "caution": "Some of these results are doubtful; see the notes after them.", "structure": {"cell": {"a": 4.186, "b": 8.305, "c": 5.901}, "sites": [["Sc", "2a", 0, 0.1247, 0], ["V", "2a", 0, 0.6245, 0.0271], ["Co", "2a", 0, 0.3886, 0.2783], ["Co", "2a", 0, 0.8507, 0.2396], ["Sb", "2a", 0, 0.1278, 0.4988], ["Sb", "2a", 0, 0.6227, 0.5309]], "relaxed_in": "r²SCAN", "starting_structure": "a calculated one from the Open Quantum Materials Database"}, "values": {"electron_frohlich_coupling": 0.47, "electron_polaron_binding_meV": 17, "electron_polaron_mass_m_e": 1.9, "hole_frohlich_coupling": 0.499, "hole_polaron_binding_meV": 17, "hole_polaron_mass_m_e": 1.5, "mean_longitudinal_polar_phonon_meV": 35}, "ground_state": {"method": "r²SCAN", "program": "dft", "energy_above_hull_meV_per_atom": 0, "magnetic_order": "none"}, "notes_on_the_results": {"notes": ["ε∞ is 19.92 and ε₀ is 30.9, and 1/ε∞ − 1/ε₀, as a mean over directions, is 0.0178. The longitudinal polar modes that screen most lie between 24 and 41 meV.", "Electrons, at the zone-boundary point k = (0.5, 0, 0): the conductivity mass is 1.8, and α uses ⟨√m⟩² = 1.7, over 2 bands. Summed over the polar modes, α is 0.47, and with a mean phonon of 35 meV the length √(ħ/2mω) is 7.9 Å. The polaron is bound by 16.6 meV, and its mass is 1.9. By direction and band, the masses run from about 0.79 to 4.8 or more, so one mass stands for them only roughly.", "Holes, at Γ: the conductivity mass is 1.3, and α uses ⟨√m⟩² = 1.9. Summed over the polar modes, α is 0.50, and with a mean phonon of 35 meV the length √(ħ/2mω) is 7.7 Å. The polaron is bound by 17.3 meV, and its mass is 1.5. With the band's anisotropy, the coupling adds to the polaron's mass, to first order, as α = 0.74 would in a round band. By direction and band, the masses run from about 0.58 to 200 or more, so one mass stands for them only roughly. Many carriers would lie further from the edge than the band was followed, so the conductivity mass and the polaron's mass are rough. Another valley at a point near k = (0, 0, 0.46), 0.13 eV further from the gap, is left out.", "Each band within 0.12 eV of an edge is calculated out to 0.4 Å⁻¹ from it, and interpolated smoothly between the calculated directions. The conductivity mass is from the carriers' mean squared speed in those bands, by Boltzmann's weights. Their kT is set to two fifths of the phonons' energy, so that a parabolic band's current would be carried at that energy.", "For the coupling and the range of masses, a band is taken as a parabola in each direction, which understates α and the polaron's mass where it flattens further out. Where it doesn't reach the phonons' energy, the parabola is fitted where it comes nearest to that, and is rough. In the coupling, a split-off band counts by its Boltzmann factor at 300 K, or is left out if it's over 0.04 eV away and flat in some direction. A polaron's mass is the conductivity mass times the factor that Feynman's whole solution gives for the ellipsoid that best fits its band.", "With so narrow a calculated gap, ε∞ and a light band's mass can be far off, and the polarons' values with them.", "The remaining notes are on the crystal's structure and ground state.", "Without spin–orbit coupling, a narrow gap in r²SCAN of a compound of Sb, Te, Hg or Tl can be too wide as well as too narrow."]}, "run_times": {"this_property": ["r²SCAN DFPT Γ-point phonons, permittivity and Born charges with their ground state (12 atoms, 108 k-points, further k-points of its own for the field's response): 77 s on 16 vCPUs (AMD EPYC).", "r²SCAN single point with band energies, 5 runs (12 atoms, 108 k-points): from 24 s (bands at 11 k-points) to 44 s (bands at 56 k-points) on 4 vCPUs (AMD EPYC), summing to 2.6 min.", "r²SCAN single point with band energies (12 atoms, 108 k-points, bands at 169 k-points): 62 s on 4 vCPUs (Intel Xeon).", "Together these used 35 vCPU-minutes."]}}